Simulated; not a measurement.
{"material": "I4₁md TaAs(001) on I4/mcm CuAl₂(110)", "family": "joints between two conductors", "design": {"substrate": "CuAl2", "film": "TaAs", "fit": 1}, "method": "One abrupt interface between two stoichiometric slabs in vacuum, at 0 K, with the film strained to the substrate. Indices are on the axes of each space group's standard setting. Each crystal was relaxed beforehand in r²SCAN+rVV10 in VASP. The learned potential PET-MAD ranked its faces and endings, and with D3 chose the arrangement, and but for magnetic metals and some other magnets set the film's thinning and inner displacements and each slab's far face, which DFT holds as they are. r²SCAN+rVV10 in our DFT code (PAW, 480 eV, dipole correction) relaxed up to 6 Å on each side of the interface, and the same atoms of each slab alone, for up to three pairs of endings. The values are those of the pair with the highest work of separation less the cost of its two cuts, which is the potential's less what the bare slabs gain in DFT.", "check_against_measurements": {"summary": "The works were compared with published values for 30 pairs. The 6 pairs of solid elements, whose values rest on estimated surface energies, were 0.27 J/m² off (root mean square), but the 24 of a metal on a carbide, nitride or boride, mostly measured as liquid drops and then raised by 28% (the median by which the solid metals' calculated surface energies exceed their liquids' measured surface tensions), were 1.3 J/m² too high on average, and their differences hardly beat predicting none (1.15 against 1.26 J/m²). The work functions of 41 faces, nearly all of elements, were 0.31 eV off, and 0.11 eV too low on average. Works between other compounds, and the distance, are unchecked. About a fifth of the library was added after this comparison: most of its magnets, ordered alloys and semimetals, every crystal of over 24 atoms, and those with Pr, Nd or a noble gas.", "properties": {"work of separation": {"bar": "missed, with an error in a change of 1.18 J/m², against a bar of 0.45 and 1.44 for predicting no change", "least_change_taken_as_resolved": "1.45 J/m²"}, "contact potential": {"bar": "missed, with an error in a change of 0.41 eV, against a bar of 0.30 and 0.82 for predicting no change", "least_change_taken_as_resolved": "0.45 eV"}}}, "warnings": ["Nothing tests how far the two crystals would react in time, or whether this interface could be grown. Other faces, endings or oxygen contents can give very different values."], "caution": "Some of these results are doubtful; see the notes after them.", "substrate": {"formula": "CuAl2", "space_group": "I4/mcm", "lattice_lengths_A": [5.99, 5.99, 4.791], "face": "(110)", "cells_in_the_ending": 1, "outer_planes_before_relaxing": "Al₂, Al at 1.3 Å, Cu₂ at 2.1 Å, Al at 2.9 Å", "on_the_relaxed_bare_face": "each element's outermost atom lies at a depth of 0.0 Å for Al and 2.1 Å for Cu", "bare_work_function_eV": 4.51}, "film": {"formula": "TaAs", "space_group": "I4_1md", "lattice_lengths_A": [3.437, 3.437, 11.67], "face": "(001)", "cells_in_the_ending": 1, "outer_planes_before_relaxing": "Ta, As at 1.0 Å, Ta at 2.9 Å", "on_the_relaxed_bare_face": "each element's outermost atom lies at a depth of 0.0 Å for As and 1.0 Å for Ta", "note": "The lattice lengths are the unstrained crystal's, and the bare levels the strained film's.", "bare_work_function_eV": 4.38}, "fit": "5 cells of TaAs(001) on 3 of CuAl₂(110), with [1-10] along [1-1-1], in 60.9 Å² and 94 atoms; the film is strained by +3.2% and −0.2% in the plane and −1.0% along its normal", "values": {"work_of_separation_J_per_m2": 1.64, "shortest_distance_across_A": 2.62, "contact_potential_eV": -0.13}, "standard_errors": {}, "definitions": {"work_of_separation_J_per_m2": "The energy to part the interface into two relaxed slabs, with the film still strained.", "shortest_distance_across_A": "The shortest distance between an atom of the substrate and one of the film.", "contact_potential_eV": "The film's work function less the substrate's, on the bare faces that join."}, "search": ["the learned potential PET-MAD, with D3's dispersion, relaxed 32 placings of 2 pairs of endings, and has a work of separation of 1.76 J/m² for this one", "CuAl₂ ends, before relaxing and in one cell of its face, in Al₂, Al at 1.3 Å, Cu₂ at 2.1 Å, Al at 2.9 Å", "TaAs ends, before relaxing and in one cell of its face, in Ta, As at 1.0 Å, Ta at 2.9 Å"], "other_endings": ["in the same DFT with CuAl₂ ending in Al, Cu₂ at 0.8 Å, Al at 1.5 Å, Al₂ at 2.9 Å, which ranks 0.16 J/m² behind: contact potential −0.09 eV and work of separation 1.47 J/m², with a bare work function of 4.47 eV for CuAl₂ and Ta–Cu nearest across (its joined cell's furthest atom, of Al, moved 0.58 Å; less sure, for a rearranged bare slab)"], "bonding": "shortest distance across 2.62 Å (Ta–Al, the film's atom first); contacts within 1.17 times their covalent radii and 0.7 Å of both atoms' shortest: Ta–Al 27.9 per nm² at 2.62–3.35 Å", "structure": {"cell_A": [[-2.396, 4.236, 0.0], [-11.978, -4.236, 0.0], [0.0, 0.0, 35.84]], "symbols": "Al Cu Cu Al Al Al Al Cu Cu Al Al Al Al Cu Cu Al Al Al Al Cu Cu Al Al Al Al Cu Cu Al Al Al Al Cu Cu Al Al Al Al Cu Cu Al Al Al Al Cu Cu Al Al Al Al Cu Cu Al Al Al As Ta As Ta As Ta As Ta As Ta As Ta As Ta As Ta As Ta As Ta As Ta As Ta As Ta As Ta As Ta As Ta As Ta As Ta As Ta As Ta", "substrate_atoms": 54, "positions_from_the_learned_potential_A": [[-4.79, 2.12, 6.69], [-3.59, 0.0, 7.13], [-1.2, 0.0, 7.13], [-7.19, 2.12, 7.84], [-2.4, -0.75, 9.23], [-4.79, 0.75, 9.24], [-7.19, 2.12, 10.57], [-1.2, -0.0, 11.32], [-3.59, 0.0, 11.32], [-4.79, 2.12, 12.09], [-4.76, -0.72, 13.43], [-7.2, 0.84, 13.38], [-4.71, 2.17, 14.79], [-3.5, 0.05, 15.52], [-1.11, -0.03, 15.55], [-7.19, 2.24, 16.48], [-2.44, -0.56, 17.7], [-4.86, 0.79, 17.46], [-11.98, -2.11, 6.69], [-13.18, 0.0, 7.13], [-10.78, 0.0, 7.13], [-2.4, 2.12, 7.84], [-11.98, -0.75, 9.23], [-11.98, -3.48, 9.24], [-2.4, 2.12, 10.57], [-10.78, -0.0, 11.32], [-13.18, 0.0, 11.32], [-11.98, -2.12, 12.09], [-2.46, 3.44, 13.34], [-2.35, 0.78, 13.43], [-11.58, -2.36, 14.84], [-13.14, -0.5, 15.38], [-10.75, -0.06, 15.55], [-2.46, 2.03, 16.99], [-11.91, -1.17, 17.47], [-11.48, -3.71, 17.46], [-7.19, -2.11, 6.69], [-8.39, 0.0, 7.13], [-5.99, 0.0, 7.13], [-9.58, -2.12, 7.84], [-7.19, -0.75, 9.23], [-9.58, 0.75, 9.24], [-9.58, -2.12, 10.57], [-5.99, -0.0, 11.32], [-8.38, 0.0, 11.32], [-7.19, -2.12, 12.09], [-9.54, -0.84, 13.42], [-11.94, 0.65, 13.45], [-7.24, -2.1, 14.89], [-8.38, 0.05, 15.46], [-5.97, 0.12, 15.4], [-9.34, -1.94, 17.1], [-7.06, -0.6, 17.46], [-9.51, 0.89, 17.65], [-4.68, 0.41, 29.15], [-5.88, 2.53, 28.21], [-5.16, -1.27, 26.21], [-6.36, 0.84, 25.24], [-6.83, -0.87, 23.3], [-8.02, 1.24, 22.4], [-6.35, 0.83, 20.39], [-5.17, -1.29, 19.36], [-8.04, 1.26, 29.15], [-6.84, -0.86, 28.21], [-8.51, -0.43, 26.21], [-7.32, -2.54, 25.24], [-10.2, 0.0, 23.31], [-9.01, -2.11, 22.39], [-7.27, -2.56, 20.48], [-8.53, -0.49, 19.66], [-12.35, -1.28, 29.15], [-11.15, -3.4, 28.21], [-0.85, 1.27, 26.21], [-2.04, 3.39, 25.24], [-2.53, 1.69, 23.3], [-1.33, -0.43, 22.4], [-2.03, 3.49, 20.44], [-0.95, 1.33, 19.51], [-8.99, -2.13, 29.15], [-10.19, -0.01, 28.21], [-11.87, 0.42, 26.21], [-10.67, -1.7, 25.24], [-11.17, -3.38, 23.31], [-12.37, -1.25, 22.4], [-10.74, -1.65, 20.44], [-11.86, 0.53, 19.5], [-1.33, -0.44, 29.15], [-2.52, 1.68, 28.21], [-4.2, 2.11, 26.21], [-3.0, -0.0, 25.24], [-5.89, 2.54, 23.31], [-4.69, 0.42, 22.38], [-3.01, -0.1, 20.47], [-4.09, 2.07, 19.62]], "relaxed_positions_A": [[-4.79, 2.12, 6.69], [-3.59, 0.0, 7.13], [-1.2, 0.0, 7.13], [-7.19, 2.12, 7.84], [-2.4, -0.75, 9.23], [-4.79, 0.75, 9.24], [-7.19, 2.12, 10.57], [-1.2, 0.0, 11.32], [-3.59, 0.0, 11.32], [-4.79, 2.12, 12.09], [-4.76, -0.72, 13.42], [-7.18, 0.82, 13.38], [-4.69, 2.16, 14.82], [-3.5, 0.04, 15.52], [-1.1, -0.04, 15.57], [-7.19, 2.25, 16.5], [-2.46, -0.63, 17.67], [-4.85, 0.76, 17.5], [-11.98, -2.11, 6.69], [-13.18, 0.0, 7.13], [-10.78, 0.0, 7.13], [-2.4, 2.12, 7.84], [-11.98, -0.75, 9.23], [-11.98, -3.48, 9.24], [-2.4, 2.12, 10.57], [-10.78, 0.0, 11.32], [-13.18, 0.0, 11.32], [-11.98, -2.12, 12.09], [-2.39, 3.44, 13.38], [-2.34, 0.74, 13.43], [-11.81, -2.25, 14.84], [-13.1, -0.21, 15.44], [-10.73, -0.03, 15.53], [-2.39, 2.0, 16.88], [-11.85, -1.07, 17.51], [-11.61, -3.71, 17.53], [-7.19, -2.11, 6.69], [-8.39, 0.0, 7.13], [-5.99, 0.0, 7.13], [-9.58, -2.12, 7.84], [-7.19, -0.75, 9.23], [-9.58, 0.75, 9.24], [-9.58, -2.12, 10.57], [-5.99, 0.0, 11.32], [-8.38, 0.0, 11.32], [-7.19, -2.12, 12.09], [-9.55, -0.78, 13.41], [-11.95, 0.73, 13.42], [-7.17, -2.1, 14.89], [-8.36, 0.02, 15.46], [-5.97, 0.13, 15.43], [-9.37, -2.12, 16.86], [-7.1, -0.65, 17.45], [-9.47, 0.86, 17.62], [-4.72, 0.45, 29.22], [-5.92, 2.56, 28.28], [-5.2, -1.24, 26.28], [-6.4, 0.88, 25.31], [-6.86, -0.83, 23.38], [-8.05, 1.28, 22.45], [-6.39, 0.87, 20.44], [-5.24, -1.26, 19.45], [-8.08, 1.29, 29.22], [-6.88, -0.82, 28.28], [-8.55, -0.39, 26.28], [-7.36, -2.51, 25.31], [-10.23, 0.04, 23.39], [-9.04, -2.08, 22.46], [-7.31, -2.55, 20.52], [-8.57, -0.49, 19.71], [-12.39, -1.25, 29.22], [-11.19, -3.37, 28.28], [-0.89, 1.3, 26.28], [-2.08, 3.42, 25.31], [-2.57, 1.72, 23.38], [-1.37, -0.39, 22.45], [-2.08, 3.55, 20.5], [-0.99, 1.4, 19.6], [-9.03, -2.09, 29.22], [-10.23, 0.02, 28.28], [-11.91, 0.45, 26.28], [-10.71, -1.66, 25.31], [-11.2, -3.34, 23.39], [-12.4, -1.21, 22.45], [-10.78, -1.6, 20.5], [-11.91, 0.57, 19.59], [-1.37, -0.4, 29.22], [-2.56, 1.72, 28.28], [-4.24, 2.15, 26.28], [-3.04, 0.03, 25.31], [-5.92, 2.57, 23.38], [-4.72, 0.45, 22.42], [-3.04, -0.09, 20.5], [-4.09, 2.09, 19.69]], "largest_force_eV_per_A": 0.033}, "notes_on_the_results": {"warnings": ["TaAs has few states at its Fermi level, which its faces, strain or doping can therefore move, and it's calculated without spin–orbit coupling.", "Alone, the slab of TaAs has rearranged, moving an atom of Ta by 2.1 Å. Its bare levels are that slab's, and the work is measured against it."]}, "run_times": ["structure search with the learned potential PET-MAD and D3 (94 atoms): 206 s on 16 vCPUs (AMD EPYC).", "r²SCAN+rVV10 relaxation of a slab in our DFT code, 5 runs (40 to 94 atoms): 37 to 396 s each on 16 vCPUs (AMD EPYC, Intel Xeon).", "r²SCAN+rVV10 single point of a slab in our DFT code, 2 runs (94 atoms): 180 to 235 s each on 60 vCPUs (AMD EPYC, Intel Xeon).", "r²SCAN+rVV10 single point of a slab in our DFT code, 3 runs (40 to 54 atoms): 127 to 229 s each on 16 vCPUs (Intel Xeon)."]}